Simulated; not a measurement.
{"formula": "RuSeS", "space_group": "Pmn2_1", "property": "dielectric response", "method": {"name": "r²SCAN perturbation theory, at 0 K", "program": "dft", "known_error": "In our tests against measurements, in r²SCAN, electronic permittivities over 5, in transition metals' compounds, were typically 16% too high (12 crystals), and static ones under 20 in those compounds were 13% off (10, mostly measured at room temperature)."}, "notes": ["In our tests on crystals that have gaps under 1.5 eV and no Pb or Bi, the electronic permittivity was up to 40% off.", "The indices and the reflectance, at normal incidence, hold well below the gap and above the vibrations, and the polarisability is by Clausius and Mossotti's relation. A single permittivity is a mean over directions, and the single index and the reflectance follow from the mean electronic permittivity. The principal indices are listed lowest first, and the birefringence is their spread.", "Tensors have x along a and y in the plane of a and b, and a Born tensor is that of the atom at its site's listed position, with a row for each direction of the field.", "The listed frequencies are harmonic, at Γ and transverse, with each degenerate set given once. Stability away from Γ wasn't calculated.", "The static permittivity is for a cell that keeps its shape, so it leaves out any part from a piezoelectric strain."], "caution": "Some of these results are doubtful; see the notes after them.", "structure": {"cell": {"a": 3.67, "b": 4.741, "c": 5.819}, "sites": [["Ru", "2a", 0, 0.2365, 0], ["Se", "2a", 0, 0.4542, 0.3801], ["S", "2a", 0, 0.0464, 0.6253]], "relaxed_in": "r²SCAN", "starting_structure": "a calculated one from the Alexandria database"}, "values": {"static_permittivity": 19.9, "electronic_permittivity": 16.0, "ionic_permittivity": 3.94, "refractive_index": 4.0, "principal_refractive_indices": [3.825, 4.013, 4.159], "birefringence": 0.335, "reflectance_below_the_gap": 0.36, "electronic_polarisability_Å3_per_formula_unit": 10.1, "static_permittivity_tensor": [[16.4, 0, 0], [0, 22.4, 0], [0, 0, 21.0]], "electronic_permittivity_tensor": [[14.6, 0, 0], [0, 17.3, 0], [0, 0, 16.1]], "born_charges_e": [{"site": "Ru", "mean": -3.95, "tensor": [[-3.07, 0, 0], [0, -4.26, -0.45], [0, -0.57, -4.51]]}, {"site": "Se", "mean": 2.11, "tensor": [[1.63, 0, 0], [0, 2.18, -0.69], [0, -0.51, 2.54]]}, {"site": "S", "mean": 1.83, "tensor": [[1.44, 0, 0], [0, 2.08, -0.6], [0, -0.77, 1.97]]}], "infrared_active_frequencies_cm-1": [174, 209, 214, 239, 247, 263, 271, 311, 337, 347, 358, 396], "permittivity_that_each_adds": [0.07, 0.47, 0.39, 0.22, 0.12, 0.18, 0.6, 0.69, 0.48, 0.36, 0.31, 0.05], "other_optical_frequencies_cm-1": [140, 239, 323], "highest_polar_longitudinal_frequency_cm-1": 398}, "ground_state": {"method": "r²SCAN", "program": "dft", "energy_above_hull_meV_per_atom": 44, "magnetic_order": "none"}, "notes_on_the_results": {"notes": ["The k-mesh may be coarse for the vibrations. It wasn't refined further, since a small error in their forces would change the static permittivity by under 4%.", "The least direct gap is only 1.41 eV in r²SCAN, whose gaps are usually too narrow, so the electronic permittivity and the figures that grow with it may be too large. In our tests r²SCAN's ε∞ was 7% above measurement in GaAs, but 29% in Cu₂O, whose band edge has d states.", "Of the 3.94 that the ions add to the mean permittivity, 0.69 comes from the vibration at 311 cm⁻¹ (kinetic energy 77% S and 15% Ru), 0.60 from that at 271 cm⁻¹ (56% Se and 39% Ru) and 0.48 from that at 337 cm⁻¹ (62% S and 35% Ru). The lowest vibration that adds 0.1 or more is at 209 cm⁻¹ (75% Ru and 23% Se), and adds 0.47. The polar vibrations' mean frequency, weighted by what each adds and taken over inverse squares, is 270 cm⁻¹.", "The lowest optical vibration's kinetic energy is 70% Ru and 28% Se, and the highest one's 88% S and 11% Se.", "The remaining notes are on the crystal's structure and ground state.", "Another structure of this formula, one from the Materials Project in space group P2_13, lies 25 meV per atom below the crystal.", "At its size, the gap in r²SCAN is typically 20 to 40% too narrow, by our tests, and can be under half the real one."]}, "run_times": {"this_property": ["r²SCAN DFPT Γ-point phonons, permittivity and Born charges with their ground state (6 atoms, 224 k-points, further k-points of its own for the field's response): 46 s on 16 vCPUs (Intel Xeon)."]}}